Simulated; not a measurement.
{"formula": "SrZn2N2", "space_group": "P-3m1", "property": "Bader charges", "method": {"name": "r²SCAN, with Bader's analysis of the density", "program": "our DFT code", "known_error": "In our tests on over 100 crystals, our DFT code's and VASP's mean charges of an element differed by 0.01 e in the median, and by about 0.3 e at most, in perchlorates, where our DFT code's match a calculation with all the electrons."}, "notes": ["A Bader charge is not an oxidation state: in a salt it's usually smaller, and in an alloy it also counts how the atoms share the space.", "Our own script averages the atoms' charges, and gives any maximum of the density on a bond between two like atoms of a non-metal or metalloid to those atoms."], "caution": "The crystal's structure or ground state is in some doubt; see the notes after the results.", "structure": {"cell": {"a": 3.528, "c": 6.224}, "sites": [["Sr", "1a", 0, 0, 0], ["Zn", "2d", "1/3", "2/3", 0.3714], ["N", "2d", "1/3", "2/3", 0.7232]], "relaxed_in": "r²SCAN", "starting_structure": "a calculated one from the Materials Project"}, "values": {"mean_charges_e": {"Sr": 1.43, "Zn": 0.92, "N": -1.64}, "mean_basin_volumes_Å3": {"Sr": 16.0, "Zn": 11.2, "N": 14.3}}, "ground_state": {"method": "r²SCAN", "program": "our DFT code", "energy_above_hull_meV_per_atom": 0, "magnetic_order": "none"}, "notes_on_the_results": {"notes": ["The remaining notes are on the crystal's structure and ground state.", "Learned potentials relaxed some other structures of this formula and put them higher, and DFT didn't calculate them, so one may still be lower.", "At its size, the gap in r²SCAN is typically 20 to 40% too narrow, by our tests, and can be under half the real one."]}, "run_times": {"this_property": ["Our DFT code, r²SCAN single point with Bader charges (5 atoms, 648 k-points): 8 s on 4 vCPUs (AMD EPYC)."]}}